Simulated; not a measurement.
{"title": "Selective deposition: Ru(EtCp)₂ [bis(ethylcyclopentadienyl)ruthenium] on a layer of the inhibitor BuCCH [1-hexyne] on bare TiN(100)", "layer": {"each_molecule_binds_by": "BuCCH → C₆H₉* + ½ H₂", "molecules_in_the_full_cell": 10, "molecules_per_nm2": 5.6, "note": "The layer is taken as given here, whether or not it would form and last at a process's temperature."}, "notation": "A star marks what is bound to the surface, and an inhibitor's group is written as its formula in square brackets.", "series": [{"series": "Selective deposition: Ru(EtCp)₂ [bis(ethylcyclopentadienyl)ruthenium] on a layer of BuCCH [1-hexyne] on each surface", "what_changes": "the surface"}, {"series": "Selective deposition: each precursor on a layer of BuCCH [1-hexyne] on bare TiN(100)", "what_changes": "the precursor"}, {"series": "Selective deposition: Ru(EtCp)₂ [bis(ethylcyclopentadienyl)ruthenium] on a layer of each inhibitor on bare TiN(100)", "what_changes": "the inhibitor"}], "method": {"slab": "The slab was cut from the bulk crystal, with 4 atomic layers. The lowest 2 are held at the bulk's places. Its pattern was then repeated in a wider cell. Learned potentials proposed the layer's packing. For this record DFT relaxed all but the 80 held atoms of the slab's 310 (Ti₈₀C₆₀H₉₀N₈₀), in a periodic cell of 13.36 by 13.36 Å at 90° (1.78 nm²) that is 35 Å high. Those atoms and that height are the full layer's.", "dft": "Plane-wave PAW DFT, with a cutoff of 510 eV (around which the plane waves fade out), a 2×2 mesh of k-points shifted from Γ by 0.5 and 0.5 of a step, Gaussian smearing of 0.2 eV and a dipole correction. Each gas is one molecule in a box, at the same cutoff. Structures were converged on r²SCAN+rVV10's own forces, to 0.05 eV/Å, or at worst 0.1, unless a doubt says otherwise, by our optimiser, in which a learned potential only chooses the next point. Each energy is then a single point with a search for lower electronic states, magnetic ones included. The values in optB88-vdW and rev-vdW-DF2 are such single points on r²SCAN+rVV10's structures, and not those methods' own minima or saddles.", "search": "The structures were proposed by the potential PET-MAD (PET-MAD-S 1.6, learned from r²SCAN without spin), with D3(BJ) added. For binding, the whole precursor was dropped on the layer from up to 32 starts, and the lowest were briefly annealed with the layer. A reaction's own start counts as bound too, unless the potential's way in to it has a hump that would hinder it. A lower start behind such a hump is noted, or listed as a reaction if it binds by over 1.8 eV. Each search's energies count from the lowest, in DFT, of a few forms of the layer alone, among them any lower one that it had itself made. These reactions were searched, unless a note says otherwise: the sort that is fastest on the clean face and up to two others, at the roomiest places that the layer leaves, and the likeliest of a few sorts of attack on the inhibitor. For each, the precursor was lowered into the layer from up to 32 starts, held with its bonds half made, and annealed. The lowest structures were climbed to saddles, or scanned along those bonds. Where the top was low, the precursor was also drawn back out by stages, to look for a higher point on its way in. DFT then converged the best path's top and its products, but didn't follow the path between them. A saddle has a negative curvature in DFT along the reacting bonds, and may have soft unstable motions besides. Where none was reached, the top is a structure that springs held, without the springs' energy, which can lie above or below the true saddle. Where the way in has a top too, the values are for the one whose free energy at 500 K is estimated to be higher, and each rate takes whichever is higher by its own method and temperature. A second learned potential also annealed some of the best structures, and its structure is used where DFT found that clearly lower. A lower pose or path, or another reaction altogether, may exist.", "states": "All of these are r²SCAN+rVV10's, unless a key names another method. An atom's number is its place in the cell, and a bonded neighbour is any atom within about 1.3 times the sum of the covalent radii, which at a saddle can be a mere contact. Energies count from the surface before the step, with any arriving gas far away. The dipole is the whole cell's, and is positive where its positive end is on top. The room above a site is the mean distance to the inhibitors' nearest heavy atom from points 1.5, 3 and 4.5 Å above it, each counted up to 6 Å.", "rates": "Rates are by transition-state theory, from each named method's energies on r²SCAN+rVV10's structures, with a value for each temperature. The spread is the range of the methods' logarithms. rev-vdW-DF2 and optB88-vdW are close kin, so their agreement shows little. Gases are ideal, with their translation, rigid rotation, symmetry number and spin. Estimated vibrations come from a rule of ours, which turns a gas's rigid motions into soft vibrations and is fitted to calculated ones, so their prefactors are only typical ones. On 919 calculated states, most of them outside that fit, it misses the free energy's thermal part by 12% on average (about 13-fold in a rate at 280 °C), and by far more with bulky ligands, so it's shifted to match a like calculated state where there is one. Every site is taken to cover 0.2 nm², to match the calculated one, to ignore its neighbours and to trap each molecule that strikes it while it's empty. Desorption follows from that by detailed balance. “At once” marks a constant over kT/h, about 10¹³ s⁻¹, where this theory fails and no spread is given. Tunnelling, other conformers and a weakly bound molecule's free gliding are left out, so the spread isn't the whole error. These are single steps on an ideal face, and not rates of growth."}, "known_errors": ["This method's transition states missed our check against measurements: r²SCAN+rVV10 put 18 of 19, mostly of small molecules on silicon and metals, lower against the gas than experiments do, and was off by 0.38 eV on average (76% of their mean size, or 3.7 decades in a rate at 250 °C), and rev-vdW-DF2 by 0.30 eV (59%). A second check judged r²SCAN+rVV10's mean errors by pass marks that we fixed beforehand. Its measurements are mostly of small molecules, and its desorptions mostly of weakly bound ones, near 200 K. The 55 free-energy barriers to desorption from metals were 22% off, mostly too high, which passes, but is no better than guessing one value for all (rev-vdW-DF2 was 30% off, mostly too low, and misses). Without Au and Ag r²SCAN+rVV10's error is 32%, which would miss. The 31 on bare oxides and graphite were 18% off, which passes (rev-vdW-DF2 was 29% off, and misses). The 20 prefactors of desorption were 1.5 decades off, mostly too high, which only just passes, but is no better than guessing one value for all. The 16 free-energy barriers to a first reaction on metals were 26% off, mostly too low, which misses (rev-vdW-DF2 was 26% off, mostly too low, and misses). The 14 free-energy barriers to a layer's decomposition on metals were 51% off, mostly too high, which misses, and is no better than guessing one value for all (rev-vdW-DF2 was 50% off, and misses). The worst was four times too high, in a perfect layer that left its fragments no free site, and 3 more layers gave no value. The 10 chances that a precursor reacts at a collision were 4.2 decades off, too high in 8, which misses, and is no better than guessing one value for all (rev-vdW-DF2 was 4.0 decades off, too high in 8, and misses). About half of those references are our estimates from the dose that saturates a face, whereas the calculation is for its best site. The 12 chances that H₂ or CH₄ reacts at a collision with a metal were 1.6 decades off, too high in 12, which passes (rev-vdW-DF2 was 1.0 decades off, too high in 10, and passes). The 43 full layers' densities were 27% off, which misses. On metals the outcome was right for 42 of 43 molecules that react on heating, and 18 of 27 that leave whole, which misses. Another 5 of its slowest cases hadn't ended. No rate was checked for a precursor of Mo, Ru or Hf, on a native oxide, or for any precursor on a layer.", "The layer is one packing in a small periodic cell, on an ideal slab, and a missing molecule repeats in every cell. A real layer has a range of gaps, and boundaries and dirt, and can spread aside to make room. A co-reactant can also change it, as by hydrolysing a silane's remaining ligands. So these numbers don't say whether a real film grows. No barrier in a layer has been checked against a measurement.", "Forty cases on layers were searched again, from another seed and with twice the effort. In r²SCAN+rVV10, 76 bound states moved by 0.06 eV on average (5% of the binding), and three were lower by 0.2 to 0.9 eV. 126 reactions' tops moved by 0.15 eV (13% of their mean distance from the gas's level): 12 were lower by 0.2 to 1.3 eV, and 14 higher by 0.2 to 1.0. So the fastest rate at 250 °C moved over a hundredfold on 17 of 75 faces. Both searches share their potentials and their rules for sites, and can miss the same path.", "Outside the rates, energies are electronic ones, extrapolated to no smearing, with no zero-point, thermal or entropy terms and no spin–orbit coupling. They hold for this slab and coverage, and the slab's size wasn't varied for this case.", "These are calculated steps on ideal slabs, and no forecast of whether or where a film grows, even where the methods agree. A rule that we built on such steps called 22 of 50 published cases of selective deposition rightly (44%), where always saying “no selectivity” gets 25."], "on_the_full_layer": {"the_layer_alone": {"room_above_the_roomiest_site_Å": 2.3, "work_function_eV": 3.55, "dipole_e_Å": -1.08}, "binding": {"value": {"quantity": "adsorption energy of the whole precursor, which is negative where it binds", "eV": {"r²SCAN+rVV10": -0.54, "optB88-vdW": -0.72, "rev-vdW-DF2": -0.49}, "agreement": "The slab's 3 methods with dispersion agree on the sign, and span 0.23 eV, or 43% of r²SCAN+rVV10's value."}, "held_by": "no bond or hydrogen bond, going by distances", "shortest_distances_Å": {"its H to an inhibitor's H": 2.26}, "height_of_its_Ru_above_the_undisturbed_layer's_highest_heavy_atom_Å": 3.1, "bader_charge_of_the_bound_molecule_e": 0.01}, "reactions": [{"sort": "scission of one of its C–H bonds on the face's metal atoms", "equation": "Ru(EtCp)₂ → C₁₄H₁₇Ru* + H*, by C–H scission, on the face's metal atoms", "outcome": "Its products didn't keep their bonds as DFT relaxed them."}], "not_searched": ["No attack on the inhibitor was searched, since none of the usual sorts suits it and this precursor.", "The clean face's reaction Ru(EtCp)₂ → Ru(EtCp)* + EtCp* wasn't searched here.", "The clean face's reaction Ru(EtCp)₂ → C₁₄H₁₇Ru* + H*, by C–H scission, with the H going to the face's N wasn't searched here."], "rates": {"celsius": [150, 250, 350], "gas_pressure_Pa": 10, "log10_collisions_with_a_site_per_second": [4.2, 4.1, 4.1], "the_whole_molecule": {"vibrations": "estimated", "entropy_of_adsorption_J_per_mol_K_at_250_C_and_1_bar": -198, "desorption": {"log10_rate_constant_per_second": {"r²SCAN+rVV10": ["at once", "at once", "at once"], "rev-vdW-DF2": ["at once", "at once", "at once"], "optB88-vdW": [11.0, 12.4, "at once"]}}, "log10_share_of_sites_taken_if_it_did_not_react": {"r²SCAN+rVV10": [-8.9, -10.0, -10.7], "rev-vdW-DF2": [-9.6, -10.5, -11.1], "optB88-vdW": [-6.8, -8.3, -9.2], "spread": [2.8, 2.2, 1.9]}}}, "notes_on_the_results": {"doubts": ["No reaction with lasting products was found, which doesn't show that there is none."]}}, "on_the_layer_with_one_molecule_missing": {"the_layer_alone": {"room_above_the_roomiest_site_Å": 2.1, "work_function_eV": 3.58, "dipole_e_Å": -1.09}, "binding": {"doubts": ["Some of these results are doubtful; see the notes after them."], "value": {"quantity": "adsorption energy of the whole precursor, which is negative where it binds", "eV": {"r²SCAN+rVV10": -0.7, "optB88-vdW": -0.89, "rev-vdW-DF2": -0.6}, "agreement": "The slab's 3 methods with dispersion agree on the sign, and span 0.29 eV, or 41% of r²SCAN+rVV10's value."}, "held_by": "no bond or hydrogen bond, going by distances", "shortest_distances_Å": {"its C to an inhibitor's H": 2.75}, "height_of_its_Ru_above_the_undisturbed_layer's_highest_heavy_atom_Å": 2.0, "bader_charge_of_the_bound_molecule_e": 0.02, "notes": ["optB88-vdW's values are less sure, since the program warned of the bound precursor (density in vacuum).", "rev-vdW-DF2's values are less sure, since the program warned of the bound precursor (density in vacuum)."], "notes_on_the_results": {"doubts": ["The program warned of the electronic state or energy of the bound precursor (density in vacuum)."]}}, "reactions": [{"sort": "scission of one of its C–H bonds on the face's metal atoms", "equation": "Ru(EtCp)₂ → C₁₄H₁₇Ru* + H*, by C–H scission, on the face's metal atoms", "outcome": "Its products didn't keep their bonds as DFT relaxed them."}], "not_searched": ["No attack on the inhibitor was searched, since none of the usual sorts suits it and this precursor.", "The clean face's reaction Ru(EtCp)₂ → Ru(EtCp)* + EtCp* wasn't searched here.", "The clean face's reaction Ru(EtCp)₂ → C₁₄H₁₇Ru* + H*, by C–H scission, with the H going to the face's N wasn't searched here."], "rates": {"celsius": [150, 250, 350], "gas_pressure_Pa": 10, "log10_collisions_with_a_site_per_second": [4.2, 4.1, 4.1], "the_whole_molecule": {"vibrations": "estimated", "entropy_of_adsorption_J_per_mol_K_at_250_C_and_1_bar": -198, "desorption": {"log10_prefactor_per_second_at_250_C": 18.2, "arrhenius_activation_energy_eV_at_250_C": {"r²SCAN+rVV10": 0.59, "optB88-vdW": 0.78}, "log10_rate_constant_per_second": {"r²SCAN+rVV10": [11.2, 12.6, "at once"], "rev-vdW-DF2": [12.4, "at once", "at once"], "optB88-vdW": [9.0, 10.8, 11.9], "spread": [3.4, null, null]}}, "log10_share_of_sites_taken_if_it_did_not_react": {"r²SCAN+rVV10": [-7.0, -8.4, -9.4], "rev-vdW-DF2": [-8.3, -9.4, -10.2], "optB88-vdW": [-4.8, -6.6, -7.9], "spread": [3.5, 2.8, 2.3]}}}, "notes_on_the_results": {"doubts": ["No reaction with lasting products was found, which doesn't show that there is none."]}}, "run_times": ["annealing of the layer with the learned potential PET-MAD and D3(BJ), 2 runs (295 to 310 atoms): 597 to 1,050 s each on 32 vCPUs (AMD EPYC).", "search for the precursor's poses on the layer with the learned potential PET-MAD and D3(BJ), 2 runs (328 to 343 atoms): 838 to 1,125 s each on 32 vCPUs (AMD EPYC, Intel Xeon).", "search for the precursor's reaction in the layer with the learned potential PET-MAD and D3(BJ), 2 runs (328 to 343 atoms): 3,395 to 4,946 s each on 32 vCPUs (AMD EPYC).", "r²SCAN+rVV10 relaxation of a molecule in the DFT code, with the learned potential PET-MAD choosing the steps (33 atoms): 253 s on 16 vCPUs (AMD EPYC).", "r²SCAN+rVV10 single point of a molecule in the DFT code, with a search for lower electronic states (33 atoms): 33 s on 16 vCPUs (AMD EPYC).", "r²SCAN+rVV10 relaxation, with the learned potential PET-MAD choosing the steps, 7 runs (310 to 343 atoms): 179 to 1,904 s each on 32 vCPUs (AMD EPYC, Intel Xeon).", "anneals by molecular dynamics, and relaxations with a learned potential, and not DFT, 2 runs (328 to 343 atoms): 205 to 240 s each on one shared H100.", "r²SCAN+rVV10 single point, with a search for lower electronic states, 4 runs (295 to 343 atoms): 1,407 to 6,116 s each on 32 vCPUs (AMD EPYC, Intel Xeon).", "rev-vdW-DF2 single point, with a search for lower electronic states, 4 runs (295 to 343 atoms): 279 to 852 s each on 32 vCPUs (AMD EPYC, Intel Xeon).", "optB88-vdW single point, with a search for lower electronic states, 4 runs (295 to 343 atoms): 463 to 979 s each on 32 vCPUs (Intel Xeon).", "rev-vdW-DF2 single point of a molecule in the DFT code, with a search for lower electronic states (33 atoms): 31 s on 16 vCPUs (Intel Xeon).", "optB88-vdW single point of a molecule in the DFT code, with a search for lower electronic states (33 atoms): 23 s on 16 vCPUs (AMD EPYC).", "r²SCAN+rVV10 relaxation, with the learned potential PET-MAD choosing the steps (295 atoms): 650 s on 16 vCPUs (Intel Xeon)."]}